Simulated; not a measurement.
{"formula": "Ca2AuIn", "space_group": "P4/mmm", "property": "optical response and colour of a metal", "method": {"name": "r²SCAN", "program": "dft", "known_error": "In our tests on 21 metals, its reflectance near 633 nm missed the measured one by 4 percentage points in the median, but by 19 to 28 in copper, TiN and AuAl₂, and in an earlier test by 38 in VN."}, "notes": ["The spectrum is that of independent particles, without local fields or spin–orbit coupling. The free electrons' damping isn't calculated, but taken as 0.1 eV. The transitions between bands are smeared by 0.1 eV, and their lifetimes, which would smooth peaks and dips, are left out.", "A reflectance is a flat surface's at normal incidence, and the colour is that of its mirror reflection in daylight. They and ε are means over polarisations. The film is free-standing and has that mean ε, and the sunlight is AM1.5G. The sphere is far smaller than the wavelength, and a value for a range is a mean over photon energy. The dip is the lowest clear local minimum from 390 to 750 nm, and its place is only rough.", "r²SCAN puts the filled d bands of Au too high, so any transitions from them begin too low, in a true metal by some tenths of an eV.", "The lowest plasmon is taken as the first energy at which ε₁ rises through zero with an ε₂ under 2, or under 5 if that zero is sharp. The strongest peak of energy loss can lie far higher. Over 8 eV ε₁ often grazes zero, so the plasmon can be many eV wide, and another zero could have counted. Its energy hasn't been tested against measurement."], "structure": {"cell": {"a": 3.602, "c": 7.98}, "sites": [["Ca", "2g", 0, 0, 0.2258], ["Au", "1c", 0.5, 0.5, 0], ["In", "1d", 0.5, 0.5, 0.5]], "relaxed_in": "r²SCAN", "starting_structure": "a calculated one, made by putting other elements into a structure from the Materials Project or the Crystallography Open Database and relaxing it with the learned potential PET-OMat"}, "values": {"unscreened_plasma_energy_of_free_electrons_eV": 5.64, "least_unscreened_plasma_energy_over_polarisations_eV": 4.84, "polarisation_of_plasmon_and_onset": "across c", "lowest_plasmon_eV": 10.67, "interband_onset_eV": null, "reflectance_percent": {"450 nm": 44, "550 nm": 53, "633 nm": 66, "650 nm": 69}, "permittivity_at_633_nm": {"ε1": -7.3, "ε2": 6.2}, "dip_in_reflectance": {"wavelength_nm": 460, "reflectance_percent": 43}, "interband_ε2": {"0.5 eV": 79, "0.75 eV": 46, "1 eV": 23, "1.25 eV": 11, "1.5 eV": 8.2, "2 eV": 5.8, "3 eV": 7.1, "5 eV": 3.8}, "plasmonic_quality_−ε1/ε2_at_633_nm": 1.2, "colour_CIELAB": {"L*": 79, "a*": 5, "b*": 11, "C*": 12}, "sunlight_absorbed_by_an_opaque_piece_percent": 30, "daylight_through_a_10_nm_film_percent": 49, "width_of_hyperbolic_range_eV": 0.0, "absorption_of_a_small_sphere_in_water_um2_per_um3": {"400 to 700 nm": 35, "700 to 1350 nm": 4.1}, "mean_interband_ε2_from_800_to_2500_nm": 30}, "ground_state": {"method": "r²SCAN", "program": "dft", "energy_above_hull_meV_per_atom": 30, "magnetic_order": "none"}, "notes_on_the_results": {"notes": ["The free electrons' plasma energy is 5.64 eV (6.0 across c and 4.8 along c). The plasmon is given for light polarised across c, where the crystal conducts best. That polarisation's ε₁ first rises through zero at 4.93 eV, but with an ε₂ of 3.5 that is too damped to count as a plasmon. With such a loss a zero counts only if its width is under a fifth of its energy, and this one's width is 4.02 eV. The lowest zero that is sharp, or has little loss, is the plasmon at 10.67 eV. By axis, the lowest plasmons are: none under 8 eV (a zero at 4.93 eV is too damped) across c and 6.93 eV (a zero at 4.08 eV is too damped) along c.", "Up to 8 eV, the mean ε₂ of the transitions between bands has local peaks of 80 at 0.5 eV, 7.4 at 2.8 eV, 4.3 at 5.3 eV and 3.8 at 7.2 eV. For light polarised across c, the ε₂ of the transitions between bands is already over 1 at 0.3 eV, the lowest energy that is looked at, so no onset is given. A clear window, in which it stays under 1 just above the plasmon, is looked for only where the plasmon lies under 5 eV.", "At 633 nm, by axis, ε is −5.9 + 5.8i across c and −10 + 6.8i along c. Depending on the polarisation, it reflects 62% across c and 73% along c, a contrast of 11 points.", "Between 0.5 and 5 eV, a small sphere of it in water absorbs with its most prominent peak at 4.20 eV, where its cross-section for each volume is 100 μm² per μm³ and ε is −2.5 + 3.4i for the polarisation that absorbs most. The sphere's plasmon needs ε₁ near −3.5 and a small ε₂.", "From 4.09 eV to 4.60 eV, ε₁ is negative for one polarisation and positive for another, and that is the widest of several such stretches. But to count as hyperbolic it has to be larger in size than ε₂ in both, and no such range is 0.05 eV wide. Within that stretch it comes nearest at 4.40 eV, where ε is −1.5 + 3.0i across c and 1.5 + 4.4i along c."]}, "run_times": {"this_property": ["r²SCAN single point with independent-particle optics (4 atoms, 576 k-points, 68 bands, k·p interpolation between the k-points): 49 s on 4 vCPUs (Intel Xeon)."]}}